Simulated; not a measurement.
{"formula": "La2Pd4AlSn", "space_group": "P-3m1", "property": "orbital make-up of the electronic states", "method": {"name": "r²SCAN, with Löwdin's projections of the states", "program": "our DFT code", "known_error": "In our tests on 61 crystals, our DFT code and VASP agreed within 0.05 eV on a centre and 1 point on a share nine times in ten, but another choice of orbitals often changes a share by 10 to 60% of itself, and typically moves a centre by 0.1 eV, or by 0.3 for an early metal's d and 0.7 for a metal's p."}, "notes": ["Our DFT code projects the states on free atoms' orbitals, made orthogonal by Löwdin's method, and our own script averages over energy, so counts and shares are approximate.", "A shell's centre is the mean energy of the middle 80% of its filled states, over all its element's atoms, and its marks are the means around their 10% and 90% points. Its count includes its share of the bonds, so a formally empty shell has one too.", "Energies are from the Fermi level, and states are counted down to −12 eV, or −17 for La 5d, Al 3p, Sn 5s and Sn 5p. A shell may have gaps between its marks, so its centre is a mean and needn't be a level. Weight in a distant band can pull a mark far out, and the centre too.", "Densities of states are of both spins, and are converged to about 5%, except beside narrow peaks and in dips. Those at the Fermi level are averaged over about 0.1 eV, so beside a steep edge they take in its tail.", "The rest of the states lies in shells that aren't named, such as most elements' outer s, or in no orbital, as between the atoms. Most metals' empty p shells aren't projected on, so their neighbours' counts and shares take in part of that weight.", "The d shell of La is wide enough to take in part of the neighbours' states, so its weight in the filled states and at the Fermi level can be too high.", "The f shell of La is empty in the free atom, so its count is mixed in from other states, and its weight in the filled states and at the Fermi level depends much on the projection.", "These states are calculated without spin–orbit coupling, which would split Sn 5p."], "structure": {"cell": {"a": 4.54, "c": 9.649}, "sites": [["La", "2d", "1/3", "2/3", 0.2479], ["Pd", "2d", "1/3", "2/3", 0.5773], ["Pd", "2d", "1/3", "2/3", 0.9373], ["Al", "1a", 0, 0, 0], ["Sn", "1b", 0, 0, 0.5]], "relaxed_in": "r²SCAN", "starting_structure": "a calculated one from the Open Quantum Materials Database"}, "values": {"filled_shells": {"La 5d": {"electrons_per_atom": 2.0, "centre_eV": -2.51, "lower_mark_eV": -5.6, "upper_mark_eV": -0.4}, "La 4f": {"electrons_per_atom": 0.2, "centre_eV": -2.33, "lower_mark_eV": -4.4, "upper_mark_eV": -0.3}, "Pd 4d": {"electrons_per_atom": 9.3, "centre_eV": -3.33, "lower_mark_eV": -4.6, "upper_mark_eV": -2.2}, "Al 3p": {"electrons_per_atom": 2.0, "centre_eV": -2.67, "lower_mark_eV": -4.8, "upper_mark_eV": -0.4}, "Sn 5s": {"electrons_per_atom": 1.3, "centre_eV": -7.96, "lower_mark_eV": -8.9, "upper_mark_eV": -2.6}, "Sn 5p": {"electrons_per_atom": 2.8, "centre_eV": -2.88, "lower_mark_eV": -5.1, "upper_mark_eV": -0.3}}, "states_at_the_fermi_level_per_eV_per_atom": 0.59, "mean_states_per_eV_per_atom_in_ranges_from_the_fermi_level": {"−1.5 to 0 eV": 0.49, "−0.3 to 0 eV": 0.54, "0 to 0.3 eV": 0.62, "0 to 1.5 eV": 0.56}, "shares_at_the_fermi_level_percent": {"La 5d": 29, "Pd 4d": 20, "Sn 5p": 18, "Al 3p": 15, "La 4f": 3, "Sn 5s": 1, "the rest": 14}, "states_at_the_fermi_level_per_eV_per_atom_of_its_element": {"La 5d": 0.69, "La 4f": 0.083, "Pd 4d": 0.23, "Al 3p": 0.73, "Sn 5s": 0.03, "Sn 5p": 0.85}}, "ground_state": {"method": "r²SCAN", "program": "our DFT code", "energy_above_hull_meV_per_atom": 61, "magnetic_order": "none"}, "notes_on_the_results": {"notes": ["Within 1.5 eV of the Fermi level the density of states, per eV and atom and averaged over about 0.1 eV, is highest (0.92) at +0.75 eV. It stays above half of that from −1.08 to +1.03 eV. Within 1.5 eV of the Fermi level it is lowest (0.20) at the upper end of that range."]}, "run_times": {"this_property": ["Our DFT code, r²SCAN single point with density of states (8 atoms, 324 k-points, 2,023-point k-mesh for the density of states): 22 s on 16 vCPUs (Intel Xeon)."]}}